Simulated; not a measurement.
{"material": "amorphous SiO₂/largely crystalline HfO₂ with an oxide layer of 75% V and 25% Dy", "family": "dipole layers between amorphous silica and largely crystalline hafnia", "design": {"dopant": "V", "codopant": "Dy", "share": 25}, "added_cations_1e14_per_cm2": {"Dy": 1.81, "V": 5.44}, "method": "Learned potentials made this structure. NEP89 quenched the two films, and PET-MAD relaxed them, and then, with every mass set to 25 u, melted the middle of the stack at 5000 K, held it at 3200 K for 4.5 ps, cooled it to 1400 K in 9 ps and then to 100 K, and relaxed it. r²SCAN in our DFT code at 500 eV (PAW, Γ point, dipole correction) then relaxed it for up to 12 steps, towards 0.12 eV/Å. Atoms tagged 0 stayed where the potentials put them, and those tagged 2 moved as one body. The undoped stacks' and crystalline oxides' values were calculated beforehand in our DFT code, with the same PAW files. A threshold shift is the vacuum step of a blank, which is the same stack with a layer of HfO₂, less this stack's. The learned potential is poor for open 4f shells, so it melted Y in place of Dy, and only the DFT relaxation tells the two apart. There Dy is trivalent, with its 4f electrons held in the core, so their levels are left out of the gap.", "check_against_measurements": "This method missed its check: for six elements, differences between mean shifts were 0.32 V off, where 0.25 was allowed and predicting no change gives 0.44. That supports a large change's direction, and not its size. The other quantities are unchecked. Measured with Dy alone, in other stacks: about −0.25 V from a 1 nm cap, of which an unknown share reached the interface (Van Elshocht et al., Journal of Vacuum Science and Technology B 27, 209, 2009). No measured shift was compared for V.", "limits": "There is no silicon channel, gate metal or fixed charge, and the layer was put at the interface by hand. The potentials have no explicit long-range electrostatics. PET-MAD's energies favour large dipoles more than r²SCAN's do, so it probably exaggerates differences between layers. The slab's free faces can set its gap. The melt's height is fixed by an assumed volume for each oxide, which the added thickness mostly repeats.", "note": "This is one small glass. Its step scatters from glass to glass by 0.6 to 1.2 V, depending on the layer, so only the mean of many is a prediction. A state's shares are as our DFT code divides it among the atoms, and another division would give other shares.", "caution": "Some of these results are doubtful; see the notes after them.", "zero_of_the_shifts": "The blank only adds HfO₂ to HfO₂, which should shift nothing, yet its vacuum step lies 0.26 ± 0.05 V from that of the stack with no layer, for an unknown cause. So the zero of these shifts is unsure by about that much, and those from the blank were mostly more negative than the measured ones. This layer's mean shift is negative from the blank and positive from the stack with no layer, so the calculation doesn't show which way it moves a threshold.", "threshold_shift_of_all_cells_V": {"mean": -0.246, "standard_error": 0.07, "cells": 124, "mean_from_the_stack_with_no_layer": 0.017}, "r2SCAN": {"vacuum_step_hafnia_less_silica_eV": -1.367, "slab_gap_eV": 2.441, "highest_filled_state_shares": {"Si": 0.0, "O": 0.95, "Hf": 0.02, "V": 0.02, "Dy": 0.0}, "lowest_empty_state_shares": {"Si": 0.0, "O": 0.25, "Hf": 0.03, "V": 0.72, "Dy": 0.0}, "threshold_shift_V": -0.608, "largest_force_left_eV_per_angstrom": 0.09, "dopants": {"Dy": {"effective_coordination_number": 6.56, "oxygen_bond_angstrom": 2.315, "share_of_its_oxygens_on_Si": 0.08, "share_of_its_oxygens_on_Hf": 0.69}, "V": {"effective_coordination_number": 3.92, "oxygen_bond_angstrom": 1.727, "share_of_its_oxygens_on_Si": 0.04, "share_of_its_oxygens_on_Hf": 0.57}}, "Si_O_Si_bridges": 47, "oxygens_on_one_Si": 2, "O_O_bonds": 0}, "structure_from_the_learned_potentials": {"cell_angstrom": [10.5, 10.5, 30.0], "elements": "Si Si O O O Si O Si Si O O Si O O Si O O O O O O Si O O Si Si Si Si O O O Si O O O O Si O Si O O O O O Si O O O Si O O Si O Si O O Si O O O Si O Si O O O O O Si O Si O O O O Hf O Hf O Hf O O Hf O Hf Hf O O Hf O O O Hf O Hf O Hf O O O Hf O Hf O Hf Hf O Hf O O O O O O O O O O O O Hf O O O O Hf Hf O O Hf O O O Hf Hf Hf O Hf O O Hf O O O O O V O O O V O O O Dy O O O Dy O O V O O O V V O V O", "tags": "01101100010001111011011010111101100111011111110010010011101000001100010021211111222212222112121221111122111221211121212122121212122221222111221111111111111111111111111111", "positions_angstrom": [[5.265, 9.789, 6.282], [7.551, 5.775, 9.298], [0.872, 6.036, 13.06], [4.364, 3.748, 6.687], [8.676, 5.374, 10.428], [1.107, 4.459, 12.796], [2.082, 4.79, 7.338], [4.171, 7.804, 8.295], [0.012, 1.104, 7.009], [3.63, 9.795, 12.012], [4.382, 6.175, 8.015], [0.307, 8.926, 6.017], [2.952, 1.602, 7.492], [9.526, 1.795, 13.048], [9.192, 8.682, 11.353], [7.558, 7.144, 15.79], [6.633, 5.626, 12.341], [5.263, 8.869, 7.66], [0.233, 4.025, 11.479], [9.212, 10.281, 11.554], [6.665, 4.502, 8.808], [3.916, 8.32, 11.438], [1.796, 2.932, 9.224], [0.81, 10.486, 6.121], [10.165, 0.386, 12.713], [8.231, 9.89, 6.254], [1.126, 7.066, 11.846], [6.629, 7.072, 11.668], [2.681, 4.214, 12.598], [1.236, 0.508, 12.298], [0.596, 0.721, 8.507], [6.731, 4.023, 12.448], [0.366, 3.737, 14.026], [3.448, 6.298, 5.646], [4.139, 8.991, 5.356], [7.925, 7.969, 12.044], [2.724, 0.563, 11.642], [6.824, 3.2, 11.011], [2.056, 1.378, 8.825], [2.671, 7.427, 11.904], [9.281, 8.298, 9.812], [8.66, 5.068, 17.168], [6.583, 6.843, 10.051], [5.277, 3.569, 13.061], [10.252, 5.031, 10.302], [3.527, 1.86, 12.119], [1.498, 8.148, 5.226], [10.365, 4.466, 8.814], [9.347, 3.077, 13.978], [6.758, 9.815, 5.596], [2.825, 8.132, 7.437], [5.799, 3.467, 9.749], [8.307, 6.558, 8.107], [2.994, 7.885, 5.829], [3.999, 8.182, 9.835], [2.695, 0.544, 10.019], [3.978, 3.404, 12.083], [8.932, 0.849, 6.646], [0.108, 8.282, 12.048], [9.318, 9.075, 5.328], [3.603, 5.219, 6.907], [0.397, 2.699, 6.898], [4.455, 2.186, 7.294], [5.073, 0.924, 6.456], [4.437, 3.905, 10.577], [0.733, 6.325, 10.448], [5.297, 2.321, 8.692], [10.45, 8.149, 7.436], [1.056, 3.74, 8.007], [5.293, 7.848, 12.104], [9.045, 8.014, 8.265], [8.076, 9.159, 7.687], [2.136, 5.69, 24.714], [9.079, 7.079, 20.848], [9.131, 5.69, 24.71], [9.146, 8.438, 19.328], [0.232, 7.185, 18.93], [4.059, 0.622, 20.614], [8.035, 3.782, 13.349], [7.344, 0.454, 20.595], [9.125, 2.88, 24.77], [2.13, 0.439, 24.72], [0.382, 1.731, 24.348], [0.386, 0.478, 22.764], [9.215, 3.105, 19.748], [9.138, 9.569, 23.25], [9.136, 0.441, 24.722], [0.382, 3.204, 22.962], [3.884, 6.98, 24.346], [7.376, 4.304, 19.344], [0.258, 4.57, 19.032], [5.633, 8.129, 24.773], [7.41, 5.898, 20.594], [5.629, 0.439, 24.706], [10.487, 4.114, 16.902], [7.391, 0.472, 22.764], [2.134, 4.317, 23.243], [9.185, 4.59, 21.168], [2.044, 4.646, 21.106], [5.239, 3.239, 18.225], [3.814, 6.27, 20.67], [5.77, 7.046, 20.582], [9.129, 4.315, 23.244], [7.369, 5.726, 22.764], [0.35, 5.917, 20.609], [2.2, 3.485, 19.297], [5.823, 1.813, 21.041], [5.626, 4.319, 23.247], [2.136, 2.882, 24.771], [2.337, 1.405, 18.533], [2.134, 8.132, 24.772], [9.56, 2.582, 17.889], [3.86, 8.083, 19.463], [7.443, 9.587, 19.065], [7.388, 8.45, 22.961], [3.79, 2.568, 20.198], [5.629, 5.687, 24.725], [2.235, 10.135, 20.952], [3.871, 0.47, 22.759], [1.971, 7.213, 20.787], [5.634, 9.561, 23.243], [5.626, 2.88, 24.771], [0.713, 2.352, 20.19], [3.884, 8.446, 22.953], [5.506, 9.149, 16.801], [3.878, 1.73, 24.34], [1.888, 8.33, 19.009], [3.88, 3.194, 22.946], [7.65, 7.065, 18.723], [7.383, 6.979, 24.348], [0.386, 8.45, 22.951], [0.388, 5.727, 22.759], [7.376, 3.2, 22.952], [0.323, 0.495, 20.696], [0.386, 6.983, 24.342], [2.135, 9.568, 23.245], [3.888, 5.723, 22.762], [5.781, 8.288, 18.829], [2.543, 9.576, 17.446], [4.966, 0.201, 18.771], [7.379, 1.733, 24.342], [9.138, 8.13, 24.774], [9.133, 2.984, 15.549], [3.865, 1.034, 16.213], [6.606, 1.069, 16.463], [3.044, 5.898, 15.154], [0.198, 9.621, 15.564], [0.315, 9.732, 19.127], [0.899, 0.702, 16.069], [1.997, 3.759, 17.238], [2.371, 0.667, 17.051], [9.889, 10.009, 14.078], [1.412, 8.462, 15.107], [3.494, 5.159, 19.092], [4.15, 5.086, 16.984], [0.424, 5.89, 15.944], [9.123, 9.667, 21.071], [2.398, 7.038, 17.375], [7.432, 3.021, 17.069], [9.03, 1.591, 20.996], [5.617, 9.804, 21.122], [5.821, 3.148, 19.816], [5.5, 6.672, 17.644], [6.253, 4.733, 16.23], [9.742, 9.015, 16.714], [5.282, 0.262, 17.04], [7.214, 6.111, 16.924], [7.316, 1.996, 19.185], [1.814, 6.814, 15.794], [5.585, 4.523, 21.034]]}, "structure_after_r2SCAN": {"cell_angstrom": [10.5, 10.5, 30.0], "elements": "Si Si O O O Si O Si Si O O Si O O Si O O O O O O Si O O Si Si Si Si O O O Si O O O O Si O Si O O O O O Si O O O Si O O Si O Si O O Si O O O Si O Si O O O O O Si O Si O O O O Hf O Hf O Hf O O Hf O Hf Hf O O Hf O O O Hf O Hf O Hf O O O Hf O Hf O Hf Hf O Hf O O O O O O O O O O O O Hf O O O O Hf Hf O O Hf O O O Hf Hf Hf O Hf O O Hf O O O O O V O O O V O O O Dy O O O Dy O O V O O O V V O V O", "tags": "01101100010001111011011010111101100111011111110010010011101000001100010021211111222212222112121221111122111221211121212122121212122221222111221111111111111111111111111111", "positions_angstrom": [[5.265, 9.789, 6.282], [7.572, 5.762, 9.307], [0.894, 5.871, 13.076], [4.364, 3.748, 6.687], [8.692, 5.352, 10.432], [1.04, 4.278, 12.808], [2.082, 4.79, 7.338], [4.171, 7.804, 8.295], [0.012, 1.104, 7.009], [3.492, 9.66, 12.025], [4.382, 6.175, 8.015], [0.307, 8.926, 6.017], [2.952, 1.602, 7.492], [9.438, 1.496, 13.506], [9.294, 8.617, 11.376], [7.477, 6.811, 16.362], [6.728, 5.585, 12.421], [5.263, 8.869, 7.66], [0.164, 3.893, 11.476], [9.321, 10.206, 11.666], [6.665, 4.502, 8.808], [3.933, 8.22, 11.457], [1.802, 2.932, 9.22], [0.81, 10.486, 6.121], [10.239, 0.278, 12.874], [8.231, 9.89, 6.254], [1.21, 6.901, 11.872], [6.695, 7.028, 11.715], [2.615, 3.996, 12.602], [1.255, 0.623, 12.362], [0.596, 0.721, 8.507], [6.756, 3.968, 12.507], [0.296, 3.562, 14.027], [3.448, 6.298, 5.646], [4.139, 8.991, 5.356], [8.019, 7.898, 12.068], [2.724, 0.517, 11.654], [6.834, 3.203, 11.029], [2.056, 1.378, 8.825], [2.774, 7.204, 11.919], [9.302, 8.301, 9.812], [8.65, 4.793, 17.706], [6.608, 6.8, 10.101], [5.27, 3.549, 13.067], [10.254, 4.952, 10.323], [3.672, 1.734, 12.093], [1.498, 8.148, 5.226], [10.365, 4.466, 8.814], [9.294, 2.931, 14.215], [6.758, 9.815, 5.596], [2.825, 8.132, 7.437], [5.806, 3.463, 9.762], [8.307, 6.558, 8.107], [2.994, 7.885, 5.829], [4.01, 8.155, 9.844], [2.667, 0.536, 10.032], [3.986, 3.315, 12.088], [8.932, 0.849, 6.646], [0.23, 8.159, 11.99], [9.318, 9.075, 5.328], [3.603, 5.219, 6.907], [0.397, 2.699, 6.898], [4.455, 2.186, 7.294], [5.073, 0.924, 6.456], [4.434, 3.873, 10.594], [0.803, 6.179, 10.474], [5.297, 2.321, 8.692], [10.45, 8.149, 7.436], [1.056, 3.74, 8.007], [5.351, 7.831, 12.115], [9.045, 8.014, 8.265], [8.076, 9.159, 7.687], [2.107, 5.158, 25.207], [9.034, 6.538, 21.414], [9.103, 5.158, 25.204], [9.089, 7.915, 19.935], [0.14, 6.667, 19.409], [4.045, 0.106, 21.124], [8.002, 3.594, 13.459], [7.326, -0.014, 21.103], [9.096, 2.348, 25.263], [2.102, -0.093, 25.213], [0.354, 1.199, 24.841], [0.358, -0.054, 23.258], [9.213, 2.601, 20.162], [9.11, 9.037, 23.744], [9.108, -0.091, 25.215], [0.353, 2.672, 23.455], [3.855, 6.447, 24.839], [7.338, 3.823, 19.753], [0.215, 4.085, 19.534], [5.604, 7.597, 25.266], [7.342, 5.36, 21.087], [5.6, -0.093, 25.2], [10.426, 3.869, 17.362], [7.363, -0.06, 23.257], [2.106, 3.785, 23.736], [9.132, 4.031, 21.639], [2.01, 4.133, 21.584], [5.207, 2.766, 18.661], [3.73, 5.792, 21.176], [5.692, 6.517, 21.116], [9.1, 3.783, 23.738], [7.341, 5.194, 23.257], [0.304, 5.407, 21.118], [2.174, 3.036, 19.703], [5.774, 1.3, 21.514], [5.598, 3.787, 23.74], [2.107, 2.35, 25.264], [2.269, 1.177, 18.596], [2.105, 7.6, 25.265], [9.484, 2.245, 18.215], [3.775, 7.61, 19.958], [7.438, 9.119, 19.601], [7.359, 7.918, 23.454], [3.721, 2.003, 20.59], [5.6, 5.155, 25.218], [2.204, 9.673, 21.419], [3.843, -0.062, 23.252], [1.888, 6.725, 21.25], [5.606, 9.029, 23.736], [5.598, 2.348, 25.264], [0.7, 1.79, 20.529], [3.856, 7.914, 23.447], [5.635, 8.66, 17.358], [3.85, 1.198, 24.833], [1.819, 7.814, 19.408], [3.852, 2.662, 23.439], [7.577, 6.601, 19.307], [7.354, 6.447, 24.841], [0.358, 7.918, 23.444], [0.359, 5.195, 23.252], [7.348, 2.668, 23.445], [0.301, -0.02, 21.176], [0.358, 6.451, 24.835], [2.107, 9.036, 23.738], [3.859, 5.191, 23.256], [5.718, 7.857, 19.424], [2.423, 9.14, 17.922], [4.918, -0.31, 19.266], [7.35, 1.201, 24.835], [9.11, 7.598, 25.267], [9.105, 2.954, 15.809], [4.018, 0.406, 16.568], [6.704, 0.621, 17.026], [3.082, 5.45, 15.551], [0.437, 9.226, 15.591], [0.235, 9.206, 19.61], [1.154, 0.288, 16.119], [1.946, 3.569, 17.694], [2.442, 0.183, 17.308], [10.214, 9.661, 14.074], [1.642, 7.979, 15.298], [3.486, 4.692, 19.59], [4.096, 4.711, 17.46], [0.411, 5.49, 16.154], [9.1, 9.162, 21.608], [2.331, 6.582, 17.761], [7.424, 2.651, 17.467], [9.027, 1.093, 21.438], [5.604, 9.262, 21.594], [5.809, 2.632, 20.241], [5.442, 6.25, 18.204], [6.224, 4.369, 16.718], [9.895, 8.713, 16.672], [5.38, -0.231, 17.546], [7.143, 5.738, 17.46], [7.286, 1.521, 19.662], [1.839, 6.38, 16.122], [5.596, 3.965, 21.504]]}, "notes_on_the_results": {"known_limit": "Where our DFT code holds a lanthanide's 4f shell in the core, it uses pslibrary's PAW files with an added f projector. That projector was set by agreement with VASP, so a repeat in VASP isn't wholly independent. "}, "run_times": ["melt and quench of 2 cells with the learned potential PET-MAD, 64 runs (170 atoms): 2,067 to 5,485 s each on 4 vCPUs (AMD EPYC, Intel Xeon).", "r²SCAN relaxation in our DFT code, 127 runs (170 atoms): 118 to 1,572 s each on 16 vCPUs (AMD EPYC, Intel Xeon).", "HSE06 single point in our DFT code, 4 runs (170 atoms): 917 to 1,765 s each on 16 vCPUs (AMD EPYC, Intel Xeon)."]}